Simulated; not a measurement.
{"formula": "C14H10O6U", "space_group": "C2/m", "property": "lattice thermal conductivity", "of": {"temperature_K": 600}, "method": {"name": "the phonons' Boltzmann equation with three-phonon, four-phonon and isotope scattering, and wave-like tunnelling between branches, on forces from r²SCAN+rVV10", "program": "The DFT code, phono3py 4.13 and FourPhonon 1.3, with our own scripts for the force constants", "known_error": "In our tests near 300 K, some in PBEsol, crystals that were too anharmonic for this method or had imaginary modes came out at 0.3 to 4 times the measured value."}, "notes": ["An element's sites are numbered in the order in which the structure lists them.", "Wavevectors q are in the reciprocal axes of the conventional cell. After ≡ comes the shortest equivalent one.", "The vibrations are calculated without spin–orbit coupling, which can shift them with such heavy atoms.", "The remaining notes are on the crystal's structure and ground state.", "The gap in r²SCAN+rVV10 is typically 20 to 30% too narrow, by our tests.", "With spin–orbit coupling a gap in r²SCAN+rVV10 is usually too narrow, so it needn't be nearer the real one than the gap without."], "caution": "Some of these results are doubtful; see the notes after them.", "structure": {"cell": {"a": 7.046, "b": 17.527, "c": 5.348, "beta": 98.43}, "sites": [["U", "2a", 0, 0, 0], ["H", "4h", 0, 0.431, 0.5], ["H", "8j", 0.1347, 0.2186, 0.8842], ["H", "8j", 0.1372, 0.3608, 0.8844], ["C", "4h", 0, 0.1262, 0.5], ["C", "4h", 0, 0.2105, 0.5], ["C", "4h", 0, 0.3692, 0.5], ["C", "8j", 0.0762, 0.2504, 0.7173], ["C", "8j", 0.0772, 0.3295, 0.7167], ["O", "4i", 0.2492, 0, 0.1166], ["O", "8j", 0.0492, 0.0914, 0.707]], "relaxed_in": "r²SCAN+rVV10", "starting_structure": "a measured one from the Crystallography Open Database"}, "values": {"conductivity_W_per_m_K": null}, "ground_state": {"method": "r²SCAN+rVV10", "program": "dft", "energy_above_hull_meV_per_atom": 181, "magnetic_order": "none"}, "notes_on_the_results": {"notes": ["The conductivity isn't settled, since the calculation gives its phonons a mean width of 26.7% of their frequencies, counting none as over 100%, which is too wide for the method, whose limit is 8%. That width may be the method's error, since the crystal has stiff bonds, with phonons up to 3207 cm⁻¹, and where such bonds swing, as in a molecular ion, this method can overstate four-phonon scattering. Without four-phonon scattering, whose calculated rates are unsure once they are so high, the mean width would be 5.1%. The fitted force constants give no imaginary phonon.", "Much of the heat would pass by tunnelling between modes, which this method overestimates in a crystal of weakly bound layers, chains or molecules. The solution itself came to 1.66 W/(m K), as a mean over directions. That and the figures below may be far off, and count as no values. In our tests, crystals that were too anharmonic mostly came out at 0.4 to 0.9 times their measured conductivities, but CuI at 4 times. The force constants were fitted to the forces in 70 randomly displaced supercells, with Born charges found by perturbation theory with r²SCAN.", "By direction, the solution came to 0.48 W/(m K) along a, 2.00 along b and 2.26 along c, and its principal values are 0.29, 2.00 and 2.68. The lowest lies 16° from a. The lowest isn't settled, since much of it is tunnelling between modes, which this method overestimates across weakly bound layers or chains. The middle principal value, 2.00, may be too high, since 95% of it is tunnelling between modes, which this method overestimates across weakly bound chains or molecules.", "The heat capacity is 2.58 MJ/(m³ K). In displacements as large as classical thermal motion's, the cubic forces are 19% of the harmonic ones. The strongest bonds set that figure, which says little of a loosely held atom. Over all the modes, most of which carry little heat, the phonons' widths are on average 26.7% of their frequencies, and would be 5.1% without four-phonon scattering. Four-phonon collisions make 52% of the scattering of those that carry the heat.", "Half of the heat is carried by phonons below 40 cm⁻¹, and nine tenths below 864, in a spectrum that reaches 3207 and whose widest gap runs from 1626 to 3169. Half is carried by free paths of over 0.88 nm, in modes that hold 1.2% of the heat capacity. Half is carried by phonons that are faster than 1.6 km/s, and half by those that live longer than 0.64 ps. These medians follow whichever modes still carry the heat, so more scattering can raise them.", "By frequency, in steps of 200 cm⁻¹ from zero, the shares of the heat are 76, 6, 6, 2, 4, 2 and 1%, with 4% above 1400. By branch, counted from the lowest at each wavevector, the first 6 carry 18, 19, 19, 3, 4 and 2%, and the other 87 together 35%.", "These are the 8 modes with the largest shares of the heat on this mesh of 150 wavevectors, each with its number of equivalent wavevectors, its frequency, speed and lifetime, and their joint share: branch 1 at q = (1/5, 0, −1/5), ×2, 21 cm⁻¹, 2.6 km/s, 3.4 ps, 6.7%; branch 3 at q = (0, 1/3, 0), ×2, 29 cm⁻¹, 4.2 km/s, 2.1 ps, 5.2%; branch 3 at q = (1/5, 1/3, 0), ×4, 33 cm⁻¹, 3.0 km/s, 1.1 ps, 4.2%; branch 2 at q = (0, 0, 1/5), ×2, 30 cm⁻¹, 2.4 km/s, 1.8 ps, 3.7%; branch 1 at q = (1/5, 1/3, 0), ×4, 15 cm⁻¹, 1.8 km/s, 2.5 ps, 3.3%; branch 2 at q = (0, 1/3, 1/5), ×4, 30 cm⁻¹, 1.9 km/s, 1.6 ps, 3.1%; branch 2 at q = (1/5, 1/3, 1/5), ×4, 33 cm⁻¹, 2.4 km/s, 0.81 ps, 1.9%; branch 2 at q = (2/5, 1/3, −1/5), ×4, 30 cm⁻¹, 1.9 km/s, 1.4 ps, 1.8%. The modes nearest Γ also stand for the longer waves that the mesh misses, so their shares, and those of the lowest frequencies, depend on the mesh. The four-phonon rates are sampled at random, so the lifetime and share of a mode that is scattered mostly that way can be far off.", "It would be 18% higher without four-phonon scattering, the same with one isotope of each element, and the same by relaxation times, which treat every collision as resisting the flow. Tunnelling between modes gives 93% of it, or 1.5 W/(m K), which is left out of the shares of the heat above. In grains of 100 nm, whose walls scatter every phonon, it is 1.65 W/(m K), or 99% as much. That includes 1.5 W/(m K) of tunnelling, which was calculated again with the walls' scattering added to the modes' widths. Of the heat in those grains, tunnelling aside, half is carried below 40 cm⁻¹ and nine tenths below 866, and the lowest three branches carry 55%. Tunnelling isn't calculated again for the mean values without four-phonon scattering and with one isotope of each element, but is held at 1.5 W/(m K).", "By the fitted force constants, the lowest optical mode at Γ is 47 cm⁻¹, with 65% of its kinetic energy on C (31% on C5 and 20% on C3), 14% on U and 12% on O (11% on O2); and the lowest mode of the waves that double the cell, at the zone-boundary point q = (1, 0, 0) ≡ (0, 1, 0), is 13 cm⁻¹, moving the atoms mostly along c, with 80% of its kinetic energy on C (37% on C5 and 24% on C3) and 10% on O. Under 40 cm⁻¹ the fit can be off by tens of cm⁻¹, and can hide a weak instability. A mode can be low because its atoms are heavy, so these shares needn't show which atom is held most loosely.", "At 600 K its phonons are strongly damped. Heat then also shifts their frequencies, which is left out, and can change the value by a third or more. The widths and the four-phonon share may be too high, and the conductivity too low, since the crystal has stiff bonds, with phonons up to 3207 cm⁻¹, and where such bonds swing, as in a molecular ion, this method can overstate four-phonon scattering. Hydrogen's zero-point motion is large, and its effect on the force constants is left out. In our test, r²SCAN gave LiH 1.5 times its measured conductivity, and NaH 3 times a pressed pellet's.", "In its harmonic spectrum, by frozen waves, a mode at Γ or on the zone's boundary is too soft, beside the calculation's noise, to be sure of its frequency or that it's real.", "The remaining notes are on the crystal's structure and ground state.", "Its volume ends 7% smaller and its cell's a ends 8% shorter than in the measured structure from which it began. The calculation leaves out thermal and zero-point expansion."]}, "run_times": {"this_property": ["Drawing of randomly displaced supercells: 5 s on 4 vCPUs (AMD EPYC).", "r²SCAN+rVV10 single point, 74 runs: from 9 s (124 atoms, 4 k-points) to 35 s (155 atoms, 12 k-points) on 16 vCPUs (AMD EPYC), summing to 23 min.", "r²SCAN DFPT permittivity and Born charges with their ground state (31 atoms, 48 k-points, 96-point k-mesh for the field's response in a reduced basis, 256-point k-mesh for the sum of the electric susceptibility): 4.4 min on 16 vCPUs (AMD EPYC).", "phono3py and FourPhonon, phonon Boltzmann transport with three-phonon scattering and randomly sampled four-phonon processes, after a fit of force constants to given forces (31 atoms, 150 three-phonon q-points): 12 min on 16 vCPUs (AMD EPYC).", "Together these used 11 vCPU-hours."]}}